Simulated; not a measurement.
{"formula": "Ca6Ge2O", "space_group": "P2_1/c", "property": "refractive index and optical absorption", "method": {"name": "r²SCAN by independent particles, moved to HSE06's gap, without excitons, local fields, phonons or spin–orbit coupling", "program": "dft", "known_error": "In our tests on 54 crystals with direct gaps over 1.2 eV, it missed the refractive index measured below the gap by 3% on average, while Abbe numbers were about a quarter too high, and absorption near the edge was often only half the measured."}, "notes": ["Coordinates of k are in the reciprocal axes of the conventional cell."], "caution": "The crystal's structure or ground state is in some doubt; see the notes after the results.", "values": {"refractive_index_at_long_wavelengths": 3.46, "electronic_permittivity": 11.9, "refractive_index_at_589_nm": 3.86, "refractive_index_at_589_nm_by_polarisation": {"along b": 3.81, "at 56° from a": 3.88, "at 21° from c": 3.88}, "birefringence_at_long_wavelengths": 0.104, "birefringence_at_589_nm": 0.07, "abbe_number": null, "onset_of_direct_absorption_at_1_per_μm_eV": 1.26, "onset_above_band_gap_eV": 0.42, "onset_of_direct_absorption_at_10_per_μm_eV": 1.4, "direct_absorption_at_589_nm_per_μm": 31, "efficiency_of_an_ideal_solar_cell_0.5_μm_thick_by_direct_absorption_percent": 19.1}, "structure": {"cell": {"a": 6.779, "b": 6.91, "c": 11.775, "beta": 125.1}, "sites": [["Ca", "4e", 0.1741, 0.0142, 0.2442], ["Ca", "4e", 0.2381, 0.7151, 0.0366], ["Ca", "4e", 0.3221, 0.2024, 0.0376], ["Ge", "4e", 0.2604, 0.0425, 0.7502], ["O", "2a", 0, 0, 0]], "relaxed_in": "r²SCAN", "starting_structure": "a calculated one from the Alexandria database"}, "ground_state": {"method": "r²SCAN", "program": "dft", "energy_above_hull_meV_per_atom": 65, "magnetic_order": "none"}, "notes_on_the_results": {"notes": ["Every transition is moved up by 0.33 eV, which makes the least direct gap 1.16 eV, as in HSE06. The band gap in HSE06 is 0.84 eV, and without phonons nothing is absorbed between the two.", "The transition across r²SCAN's least direct gap, at the zone-boundary point k = (0.5, 0, 0), is weak: its Kane energy 2|p|²/m is 0.05 eV, as a mean over polarisations. The first transition at that point whose mean Kane energy is 1 eV or more lies 1.43 eV higher.", "The polarisations' onsets lie close together: their spread, from where one reaches 1 per μm to where all do, is 0.03 eV.", "Up to 8 eV, the mean ε₂, smoothed, has peaks of 18 at 2.8 eV and 4.2 at 6.4 eV.", "Light of 589 nm lies above the direct gap, so the index there is the real part of a complex one, which we haven't tested and which can change fast with the wavelength. The mean index doesn't rise from 656 nm to 486, where it is 3.94 and 3.90, so it has no Abbe number.", "Sunlight (AM1.5G) offers 52.5 mA/cm² above the band gap of 0.84 eV, of which a film 500 nm thick on a mirror, with no reflection at its front, absorbs 37.9 by direct transitions. With only the radiative loss of a perfect absorber with that gap, a film's efficiency would be 19.1%. With so indirect a gap a real film also absorbs with a phonon's help, as silicon does, and could be far more efficient.", "The onsets share the error of HSE06's gap. In our tests on 27 semiconductors to which it gave under 1 eV, HSE06 missed the measured gap by 0.2 eV on average.", "The remaining notes are on the crystal's structure and ground state.", "Learned potentials relaxed some other structures of this formula and put them higher, and DFT didn't calculate them, so one may still be lower.", "At its size, the gap in r²SCAN is typically 20 to 40% too narrow, by our tests, and can be under half the real one."]}, "run_times": {"this_property": ["HSE06 single point with band energies (18 atoms, 36 k-points, bands at 6 k-points): 46 s on 32 vCPUs (AMD EPYC).", "r²SCAN single point with independent-particle optics, 2 runs (18 atoms, 72 k-points): 16 s (1 k-point for the optics, 87 empty bands) and 14 min (143 empty bands) on 16 vCPUs (AMD EPYC).", "Together these used 4.1 vCPU-hours."]}}